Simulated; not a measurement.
{"formula": "CaBiIrO6", "space_group": "P-31c", "property": "altermagnetism and spin splitting", "method": {"name": "r²SCAN", "program": "dft", "known_error": "Its classing of a given order agreed with a second analysis for all 137 antiferromagnets in our tests, so it is as sure as the calculated order and structure."}, "notes": ["These values belong to the calculated collinear order, which may well not be the real one, and another order would have others.", "The values leave out spin–orbit coupling.", "The remaining notes are on the crystal's structure and ground state.", "Without a U, r²SCAN can turn an insulating oxide or halide with moments into a metal.", "The magnetic orders were compared without spin–orbit coupling, which is strong on Ir, and can change which is lowest.", "r²SCAN can give a metal moments that are too large, or that the real one lacks, and can choose the wrong order."], "caution": "The crystal's structure or ground state is in some doubt; see the notes after the results.", "structure": {"cell": {"a": 5.536, "c": 8.996}, "sites": [["Ca", "2c", "1/3", "2/3", 0.25], ["Bi", "2b", 0, 0, 0], ["Ir", "2d", "2/3", "1/3", 0.25], ["O", "12i", 0.0494, 0.3801, 0.6293]], "relaxed_in": "r²SCAN", "starting_structure": "a calculated one from the Alexandria database"}, "values": {"is_altermagnet": false, "largest_spin_moment_within_a_sphere_μB": 0.75}, "ground_state": {"method": "r²SCAN", "program": "dft", "energy_above_hull_meV_per_atom": 101, "magnetic_order": "antiferromagnetic"}, "notes_on_the_results": {"notes": ["In the calculated order, spins are opposed in 2/3 of the Ir–Ir pairs at 5.52 Å and in 2/3 at 5.54 Å. The real crystal's pattern can be another.", "It isn't an altermagnet, since a translation takes one spin's atoms to the other's, which makes the two spins' bands the same at every k-point. None of the orders that were searched is one.", "The remaining notes are on the crystal's structure and ground state.", "In its magnetic order, a distortion shifts atoms by up to 0.01 Å, which is averaged out in the structure that is given."]}}